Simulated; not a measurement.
{"formula": "C8H16Br4S2Te", "space_group": "P2_1/c", "property": "effective masses", "method": {"name": "r²SCAN+rVV10 without spin–orbit coupling or phonons, as the bare bands' conductivity masses, averaged over each edge's carriers at 300 K", "program": "The DFT code and BoltzTraP2 26.3.1"}, "notes": ["A carrier's mass is the harmonic mean over directions.", "The distance to the next band is the least at one k-point, among the states within 0.1 eV of the edge.", "Spin–orbit coupling on its heavy atoms can change the masses markedly.", "Values are capped at 50 mₑ. A heavier mass is only rough, and the interpolation's noise can make it far too light.", "Coordinates of k are in the reciprocal axes of the conventional cell.", "The remaining notes are on the crystal's structure and ground state.", "In a crystal of molecules, the gap in r²SCAN+rVV10 was typically 35 to 45% narrower than by G₀W₀ in our tests.", "With spin–orbit coupling a gap in r²SCAN+rVV10 is usually too narrow, so it needn't be nearer the real one than the gap without."], "values": {"electron_mass_mₑ": 6.1, "electron_masses_by_direction_mₑ": {"along b": 2.4, "along a": 15, "normal to the ab plane": "over 50"}, "electron_density_of_states_mass_mₑ": 8.4, "effective_density_of_conduction_states_at_300_K_per_cm3": 6.1e+20, "conduction_bottom_at": "zone-boundary point k = (0.5, 0, 0)", "distance_to_the_next_conduction_band_eV": 0.0, "hole_mass_mₑ": 4.3, "hole_masses_by_direction_mₑ": {"at 3° from a": 2.1, "along b": 6.4, "at 3° from the normal to the ab plane": 19}, "hole_density_of_states_mass_mₑ": 6.2, "effective_density_of_valence_states_at_300_K_per_cm3": 3.9e+20, "valence_top_at": "near k = (0.5, 0.33, −0.04)", "distance_to_the_next_valence_band_eV": 0.0}, "structure": {"cell": {"a": 8.595, "b": 7.493, "c": 12.732, "beta": 109.99}, "sites": [["C", "4e", 0.2684, 0.1171, 0.5126], ["C", "4e", 0.2801, 0.1996, 0.7213], ["C", "4e", 0.4322, 0.0805, 0.6058], ["C", "4e", 0.4436, 0.2102, 0.7001], ["H", "4e", 0.2192, 0.0041, 0.4572], ["H", "4e", 0.2479, 0.181, 0.2584], ["H", "4e", 0.2721, 0.0835, 0.7712], ["H", "4e", 0.2754, 0.2342, 0.4634], ["H", "4e", 0.434, 0.5574, 0.134], ["H", "4e", 0.4627, 0.1546, 0.1744], ["H", "4e", 0.4535, 0.6776, 0.7239], ["H", "4e", 0.4648, 0.5994, 0.9247], ["Te", "2a", 0, 0, 0], ["S", "4e", 0.1207, 0.1642, 0.5843], ["Br", "4e", 0.0895, 0.66, 0.7019], ["Br", "4e", 0.2902, 0.6032, 0.4806]], "relaxed_in": "r²SCAN+rVV10", "starting_structure": "a measured one from the Crystallography Open Database"}, "ground_state": {"method": "r²SCAN+rVV10", "program": "dft", "energy_above_hull_meV_per_atom": 21, "magnetic_order": "none"}, "notes_on_the_results": {"notes": ["Electrons, whose edge lies at the zone-boundary point k = (0.5, 0, 0): 2.37 mₑ along b, 15.2 along a and 150 normal to the ab plane, with a harmonic mean of 6.06. Their density-of-states mass, with all bands and valleys, is 8.41 mₑ. At the edge's own wavevector, the next band lies 0.01 eV higher. Among the states within 0.1 eV of the edge, that vertical distance falls to zero."], "on_the_method": {"known_error": "We have no test on crystals of molecules or on bands as narrow as its electrons' and holes', whose masses depend strongly on the functional, and whose real carriers often hop as small polarons."}}, "run_times": {"this_property": ["r²SCAN+rVV10 single point with band energies, 6 runs (62 atoms, 12 k-points): from 10 s (bands at 1 k-point) to 1.9 min (bands at 320 k-points) on 16 vCPUs (Intel Xeon), summing to 4.8 min.", "BoltzTraP2, band interpolation and Boltzmann transport (62 atoms, 4 bands, 259 irreducible k-points): 3 s on 4 vCPUs (AMD EPYC).", "Together these used 77 vCPU-minutes."]}}